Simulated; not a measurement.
{"formula": "TiTa3Mo2", "space_group": "P4/mmm", "property": "orbital make-up of the electronic states", "method": {"name": "r²SCAN, with Löwdin's projections of the states", "program": "our DFT code", "known_error": "In our tests on 61 crystals, our DFT code and VASP agreed within 0.05 eV on a centre and 1 point on a share nine times in ten, but another choice of orbitals often changes a share by 10 to 60% of itself, and typically moves a centre by 0.1 eV, or by 0.3 for an early metal's d and 0.7 for a metal's p."}, "notes": ["Our DFT code projects the states on free atoms' orbitals, made orthogonal by Löwdin's method, and our own script averages over energy, so counts and shares are approximate.", "A shell's centre is the mean energy of the middle 80% of its filled states, over all its element's atoms, and its marks are the means around their 10% and 90% points. Its count includes its share of the bonds, so a formally empty shell has one too.", "Energies are from the Fermi level, and states are counted down to −17 eV. A shell may have gaps between its marks, so its centre is a mean and needn't be a level. Weight in a distant band can pull a mark far out, and the centre too.", "Densities of states are of both spins, and are converged to about 5%, except beside narrow peaks and in dips. Those at the Fermi level are averaged over about 0.1 eV, so beside a steep edge they take in its tail.", "The rest of the states lies in shells that aren't named, such as most elements' outer s, or in no orbital, as between the atoms. Most metals' empty p shells aren't projected on, so their neighbours' counts and shares take in part of that weight.", "These states are calculated without spin–orbit coupling, which would split Ta 5d."], "structure": {"cell": {"a": 3.228, "c": 9.766}, "sites": [["Ti", "1a", 0, 0, 0], ["Ta", "1d", 0.5, 0.5, 0.5], ["Ta", "2h", 0.5, 0.5, 0.1781], ["Mo", "2g", 0, 0, 0.3329]], "relaxed_in": "r²SCAN", "starting_structure": "a calculated one from the Alexandria database"}, "values": {"filled_shells": {"Ti 3d": {"electrons_per_atom": 2.8, "centre_eV": -1.14, "lower_mark_eV": -3.1, "upper_mark_eV": -0.2}, "Ta 5d": {"electrons_per_atom": 4.0, "centre_eV": -1.91, "lower_mark_eV": -3.8, "upper_mark_eV": -0.4}, "Mo 4d": {"electrons_per_atom": 5.4, "centre_eV": -2.03, "lower_mark_eV": -3.9, "upper_mark_eV": -0.5}}, "states_at_the_fermi_level_per_eV_per_atom": 1.04, "mean_states_per_eV_per_atom_in_ranges_from_the_fermi_level": {"−1.5 to 0 eV": 1.34, "−0.3 to 0 eV": 1.22, "0 to 0.3 eV": 0.92, "0 to 1.5 eV": 0.58}, "shares_at_the_fermi_level_percent": {"Ta 5d": 36, "Ti 3d": 25, "Mo 4d": 24, "the rest": 16}, "states_at_the_fermi_level_per_eV_per_atom_of_its_element": {"Ti 3d": 1.53, "Ta 5d": 0.74, "Mo 4d": 0.73}}, "ground_state": {"method": "r²SCAN", "program": "our DFT code", "energy_above_hull_meV_per_atom": 42, "magnetic_order": "none"}, "notes_on_the_results": {"notes": ["Within 1.5 eV of the Fermi level the density of states, per eV and atom and averaged over about 0.1 eV, is highest (1.48) at −0.95 eV. It stays above half of that from −2.28 to +0.38 eV, which reaches beyond those 1.5 eV. Within 1.5 eV of the Fermi level it is lowest (0.36) at +0.90 eV."]}, "run_times": {"this_property": ["Our DFT code, r²SCAN single point with density of states (6 atoms, 484 k-points, 2,800-point k-mesh for the density of states): 25 s on 4 vCPUs (AMD EPYC)."]}}